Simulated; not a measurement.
{"material": "amorphous Co₅₅Fe₃₁B₁₄", "nominal_atomic_percent": {"B": 14.0, "Co": 55.0, "Fe": 31.0}, "how_its_cells_were_made": "The learned potential PET-OMat-S 1.0 cooled 4 melts of about 100 atoms (starting temperature 2600 to 2800 K) at 71 to 76 K/ps, with its pressure corrected to DFT's, to 45% of their starting temperature, and then to 300 K in a few ps. VASP, in r²SCAN at one k-point, with collinear spin from a ferromagnetic start, then relaxed each glass's atoms and volume at 0 K. So fast a quench leaves more disorder than a real glass has, and the composition may really crystallise or unmix.", "cell": "Number 1 of 4. One cell's values scatter about the glass's.", "atoms_in_the_cell": {"B": 14, "Co": 54, "Fe": 31}, "structure": {"method": "A learned potential's quench, relaxed in r²SCAN by VASP.", "cubic_cell_side_angstrom": 10.107, "positions_angstrom": {"B": [[8.35, 7.57, 6.87], [7.6, 4.83, 8.21], [6.95, 7.4, 3.25], [0.94, 3.51, 3.79], [3.95, 8.38, 5.69], [10.03, 10.05, 2.21], [4.65, 6.22, 0.44], [1.82, 1.56, 7.37], [4.0, 7.99, 3.77], [7.01, 5.9, 4.42], [6.81, 4.68, 2.12], [2.45, 0.69, 4.38], [5.09, 2.17, 1.43], [9.69, 4.79, 1.09]], "Co": [[5.11, 8.19, 9.8], [5.05, 3.61, 2.86], [1.3, 4.76, 5.37], [3.4, 2.81, 0.53], [5.03, 0.17, 8.67], [5.44, 4.36, 0.67], [7.35, 0.47, 8.65], [0.67, 7.21, 8.74], [4.25, 9.92, 4.14], [9.51, 9.63, 4.28], [7.1, 6.0, 6.5], [1.52, 3.29, 1.82], [2.1, 7.23, 6.76], [7.87, 9.45, 6.24], [3.44, 4.31, 6.31], [3.3, 1.87, 2.89], [5.59, 8.74, 2.41], [0.22, 9.08, 0.4], [3.86, 4.42, 8.91], [5.74, 4.1, 7.48], [9.67, 5.96, 6.81], [3.13, 0.33, 6.31], [9.74, 2.89, 0.3], [4.69, 2.39, 5.07], [7.17, 3.63, 3.88], [5.73, 7.62, 4.97], [7.2, 1.55, 5.07], [9.28, 3.45, 2.59], [5.43, 4.82, 5.13], [3.47, 6.39, 5.04], [0.01, 8.38, 6.35], [8.22, 6.71, 8.7], [8.33, 7.41, 4.79], [0.88, 1.38, 3.32], [8.21, 8.71, 2.11], [9.09, 9.03, 8.39], [3.78, 8.6, 7.72], [1.57, 7.12, 0.97], [3.16, 6.65, 9.21], [1.79, 5.16, 7.76], [2.08, 2.46, 5.33], [7.84, 4.77, 0.3], [8.0, 3.68, 6.53], [6.47, 0.46, 0.94], [8.72, 1.37, 6.9], [3.8, 7.68, 1.52], [8.38, 1.17, 2.87], [0.18, 7.96, 2.73], [9.63, 4.73, 8.84], [2.88, 0.94, 9.05], [1.45, 9.44, 7.89], [6.28, 1.89, 7.13], [0.7, 5.37, 2.71], [3.01, 4.29, 3.77]], "Fe": [[4.11, 0.3, 1.09], [0.11, 1.13, 8.64], [2.15, 9.4, 2.47], [0.26, 3.25, 7.0], [5.07, 6.08, 3.04], [9.37, 6.82, 0.6], [7.42, 8.59, 10.03], [0.64, 0.58, 5.94], [5.51, 2.32, 9.49], [8.43, 5.93, 2.67], [7.05, 9.48, 4.08], [5.48, 10.01, 6.22], [4.6, 6.42, 7.1], [3.91, 2.32, 7.42], [6.45, 8.19, 7.71], [5.97, 6.0, 8.99], [2.01, 8.73, 4.76], [5.83, 1.3, 3.16], [8.01, 2.76, 8.83], [9.04, 4.88, 4.78], [1.73, 3.02, 8.95], [1.39, 1.09, 0.87], [6.6, 6.73, 1.24], [1.39, 5.04, 0.06], [2.58, 8.9, 9.9], [9.41, 2.4, 4.79], [7.2, 2.69, 1.4], [0.53, 6.84, 4.72], [3.23, 5.12, 1.49], [8.79, 0.74, 0.53], [2.4, 6.82, 3.13]]}}, "density": {"method": "The volume that VASP's r²SCAN gave after the learned potential's quench.", "known_error": "Against 31 measured amorphous metals it was 3% high on average, and its root-mean-square error in a change was 9%.", "g_per_cm3": 8.15}}